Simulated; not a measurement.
{"formula": "SiTe", "space_group": "P-3m1", "property": "band gap", "method": {"name": "HSE06, without phonons or spin–orbit coupling, but for the values that name the coupling", "program": "dft", "known_error": "In our tests HSE06 closed several narrow gaps, of up to 0.3 eV, and an optical one of 0.75 eV. A zero can also be false where the real crystal has a lower symmetry."}, "notes": ["The calculation keeps the crystal's symmetry, so it could miss a gap that needs orbitals or charges to order, or atoms to pair."], "caution": "The crystal's structure or ground state is in some doubt; see the notes after the results.", "values": {"band_gap_eV": 0.0, "band_gap_with_spin_orbit_eV": 0.0}, "measured": ["Measured on SiTe (amorphous): optical gap 1.24 eV (mobility edge to mobility edge transition, pump-probe reflectivity)."], "structure": {"cell": {"a": 3.859, "c": 23.974}, "sites": [["Si", "2c", 0, 0, 0.1986], ["Si", "2d", "1/3", "2/3", 0.1347], ["Si", "2d", "1/3", "2/3", 0.4681], ["Te", "2c", 0, 0, 0.4066], ["Te", "2d", "1/3", "2/3", 0.7398], ["Te", "2d", "1/3", "2/3", 0.9269]], "relaxed_in": "r²SCAN+rVV10", "starting_structure": "a calculated one from the Alexandria database"}, "ground_state": {"method": "r²SCAN+rVV10", "program": "dft", "energy_above_hull_meV_per_atom": 133, "band_gap_eV": 0.0, "band_gap_with_spin_orbit_eV": 0.0, "magnetic_order": "none"}, "notes_on_the_results": {"notes": ["The valence and conduction bands overlap, by at least 0.25 eV.", "When HSE06 is made self-consistent with spin–orbit coupling, any gap is still under 0.05 eV.", "The remaining notes are on the crystal's structure and ground state.", "Another structure of this formula, one from Alexandria in space group Cmc2_1, lies 74 meV per atom below the crystal."]}, "run_times": {"this_property": ["HSE06 single point with band energies (12 atoms, 98 k-points, bands at 5 k-points): 47 s on 16 vCPUs (AMD EPYC).", "HSE06+SOC single point with band energies (12 atoms, 98 k-points, bands at 1 k-point): 2.2 min on 32 vCPUs (AMD EPYC).", "Together these used 82 vCPU-minutes."]}}